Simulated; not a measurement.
{"step": "Si(CH3)2(CHCH2)* → Si(CH3)(CHCH2)* + CH3*", "face": "Cu(111)", "about": "Part of a network of reactions for the thermal atomic layer deposition of Cu on itself. The slab was cut from the crystal at rev-vdW-DF2's lattice (a = 3.608 Å), and is 6.2 Å thick, with its lowest 50% of atoms held. In rev-vdW-DF2's tests of this slab with Cl, CO and an adatom, a finer k-mesh than the energies' moved an energy of adsorption by up to 0.02 eV (1.4%), a wider cell (where the site was the same) by 0.03 eV (2.2%), and more held layers by 0.04 eV (3.0%), where the percentages are of those energies' mean size.", "method": "Plane-wave PAW DFT in our DFT code. rev-vdW-DF2 made the structures and vibrations, from starts that learned potentials proposed, and r²SCAN+rVV10, optB88-vdW and RPBE are single points on those structures. optB88-vdW is close kin to rev-vdW-DF2, so their agreement shows little, and RPBE has no dispersion, so it binds large fragments too weakly. A star marks what is adsorbed. Each fragment is alone in its cell on a clean face, where a film that grows is crowded and rough. Energies are electronic, with no zero-point energy unless they say so. The slab is Cu64, with its lowest 32 atoms held, in a cell of 0.90 nm² by 22.5 Å, with a dipole correction. Its k-mesh is 2×2 shifted for structures and 4×4 shifted for energies, which are extrapolated from a Gaussian smearing of 0.2 eV. Each energy had a search for lower electronic states. rev-vdW-DF2's also tested for a magnet, and the other methods have spin only where it found one. Wavenumbers are with the slab held still, so by the reduced mass the stretch of a bond to one of its atoms is too low, by up to about half where that atom is much the lighter. Reactants and products are each at their lowest found, and apart, from runs that aren't among those timed here. Atoms count as bonded within 1.22 times the sum of their covalent radii plus 0.1 Å, and hollows of different stacking aren't told apart.", "search": "The learned potential PET-MAD began 18 scans and 40 guesses with the bonds half made, and refined the lowest, which it also tried at 24 other places. Another learned potential climbed from 32 copies of the lowest tops. DFT tried 3 of the lowest paths, and a lower one may exist. Moves between sites and conformers are taken to be faster than the step. One calculator jumped between all these structures, which is the likely cause of any warning on its trajectory's energy.", "known_errors": ["Against 15 barriers of small molecules on Ru, Rh, Ir and NiAl, derived from measurements (three are those of functionals that match molecular beams, one of them RPBE), the mean absolute error was 0.41 eV (46% of the mean size) in rev-vdW-DF2, 0.50 (55%) in r²SCAN+rVV10, 0.35 (39%) in optB88-vdW and 0.16 (18%) in RPBE. On average rev-vdW-DF2 put the 7 from the gas 0.56 eV (77%) too low, the 5 splittings on the surface 0.29 eV (31%) too low and the 3 recombinations 0.28 eV (22%) too high. In rev-vdW-DF2, 29 differences between them of over 0.2 eV (0.87 on average) were 58% off, and 86% had the right sign. So rev-vdW-DF2 missed our pass mark (0.2 eV and 25%, with differences under 50% off and 85% right in sign). RPBE met it. Trends between faces are barely tested. No measured case had a halogen, a precursor or a large ligand, or was on Mo or a silicide.", "A random 162 steps were searched again on PET-MAD alone, about three times as hard and from another seed. In rev-vdW-DF2 its top was over 0.1 eV lower (about 14% of a typical barrier) in 24, and that much higher in 11. Only 10 of the lower ones were converged saddles that lead to the products, and those were at most 0.5 eV lower.", "As a test of the program alone, VASP made r²SCAN+rVV10 single points on the same structures for 1099 steps of smaller fragments without spin. Its barriers differed from our DFT code's by a mean 0.004 eV (0.6% of their mean size), and by at most 0.03."], "outcome": "The top is a saddle that was converged on DFT's forces, with a negative curvature along its mode. DFT relaxations from its two sides gave the structures before and after it. Those could stop at 0.05 eV/Å, so either may be a shelf and no true minimum.", "top_above_the_reactants_eV": {"rev-vdW-DF2": 1.4, "r²SCAN+rVV10": 1.33, "optB88-vdW": 1.48, "RPBE": 1.53, "range": "0.20 eV, 14% of their mean size (0.15 eV without RPBE)"}, "reaction_energy_eV": {"rev-vdW-DF2": 0.95, "r²SCAN+rVV10": 0.8, "optB88-vdW": 1.06, "RPBE": 1.08, "range": "0.28 eV, 29% of their mean size (0.26 eV without RPBE)", "signs": "agree"}, "rates": {"about": "By transition-state theory, at kT/h over the highest in free energy of the top and the two sides, with no tunnelling, diffusion or count of equivalent paths. Where two fragments meet, a constant is per site, and is to be multiplied by both coverages. The adsorbate's atoms vibrate harmonically on a rigid slab, with imaginary modes and those under 50 cm⁻¹ raised to that, which understates the entropy of what is loosely bound.", "°C": [200, 300, 400], "forward": {"rev-vdW-DF2_zero_point_change_to_the_top_eV": -0.1, "rev-vdW-DF2_prefactor_over_the_top_at_300_°C_per_s": "1.0e+13", "log10_rate_constant_per_s": {"rev-vdW-DF2": [-1.0, 1.5, 3.3], "r²SCAN+rVV10": [-0.2, 2.2, 3.8], "optB88-vdW": [-1.8, 0.8, 2.7], "RPBE": [-2.4, 0.4, 2.3], "range": [2.2, 1.8, 1.5], "range_without_RPBE": [1.6, 1.4, 1.1]}}, "backward": {"rev-vdW-DF2_zero_point_change_to_the_top_eV": -0.02, "rev-vdW-DF2_prefactor_over_the_top_at_300_°C_per_s": "7.3e+12", "log10_rate_constant_per_s": {"rev-vdW-DF2": [8.2, 9.1, 9.7], "r²SCAN+rVV10": [7.4, 8.4, 9.1], "optB88-vdW": [8.6, 9.3, 9.9], "RPBE": [8.2, 9.0, 9.6], "range": [1.2, 0.9, 0.8], "range_without_RPBE": [1.2, 0.9, 0.8]}}}, "in_rev-vdW-DF2": {"apart": {"Si(CH3)2(CHCH2)*": "C to 1 Cu (×2); Si to 2 Cu", "Si(CH3)(CHCH2)*": "C to 1 Cu (×2); Si to 3 Cu", "CH3*": "C to 3 Cu"}, "along_the_path": {"before": {"eV_against_the_top_on_the_structures_mesh": -1.38, "parting_Si6–C11_Å": 1.9, "bonded": "C to 1 Cu (×2); Si to 3 Cu"}, "top": {"eV_against_the_top_on_the_structures_mesh": 0.0, "parting_Si6–C11_Å": 3.48, "bonded": "C to 1 Cu; Si to 3 Cu; C to 2 Cu"}, "after": {"eV_against_the_top_on_the_structures_mesh": -0.29, "parting_Si6–C11_Å": 5.0, "bonded": "C to 1 Cu (×2); Si to 3 Cu; C to 3 Cu"}}, "at_the_top": {"bonds_to_the_slab_Å": {"C4–Cu(s)": [2.27], "Si6–Cu(s)": [2.23, 2.46, 2.49], "C11–Cu(s)": [2.18, 2.2]}, "own_bonds_Å": {"C1–C4": 1.38, "C4–Si6": 1.88, "Si6–C7": 1.89}, "bader_charge_e": -0.18, "bader_charges_e": {"C1": -0.12, "C4": -0.76, "Si6": 1.53, "C7": -0.7, "C11": -0.34}, "work_function_eV": {"clean": 5.02, "with_it": 4.02}, "d_band_centre_of_the_bonded_atoms_when_clean_eV": -2.44, "largest_move_of_a_slab_atom_Å": 0.36, "wavenumbers_cm-1": "22i 53 68 77 102 106 128 139 156 221 245 307 316 336 512 580 599 603 682 700 785 842 902 960 1140 1208 1211 1307 1342 1386 1390 1397 1450 2814 2930 2948 2970 2986 2992 3003 3038 3057", "structure_Å": "C1 0.00 0.00 2.23; H2 0.99 -0.36 2.54; H3 -0.08 1.09 2.11; C4 -1.12 -0.80 2.34; H5 -0.95 -1.82 2.73; Si6 -2.89 -0.37 1.87; C7 -3.94 -0.63 3.42; H8 -3.72 -1.62 3.86; H9 -3.69 0.14 4.17; H10 -5.01 -0.57 3.18; C11 -2.23 3.05 1.96; H12 -1.87 2.24 2.61; H13 -1.53 3.89 2.13; H14 -3.21 3.38 2.34; Cu(s) -1.24 -0.69 0.07; Cu(s) -3.92 -0.63 -0.09; Cu(s) -2.63 1.59 0.36; Cu(s) -1.36 3.74 0.09"}}, "run_times": ["a search for a fragment's poses with the learned potential PET-MAD (78 atoms): 777 s on 16 vCPUs (Intel Xeon).", "a search for a step's saddles with the learned potential PET-MAD (78 atoms): 1,601 s on 16 vCPUs (Intel Xeon).", "rev-vdW-DF2 search for a saddle and its ends in our DFT code, with the learned potential PET-MAD choosing the steps, 2 runs (78 atoms): 826 to 3,817 s each on 16 vCPUs (Intel Xeon).", "rev-vdW-DF2 relaxation of a slab in our DFT code (64 atoms): 33 s on 16 vCPUs (AMD EPYC).", "rev-vdW-DF2 single point on a slab in our DFT code, with a search for lower electronic states, 3 runs (64 to 78 atoms): 61 to 605 s each on 16 vCPUs (AMD EPYC, Intel Xeon).", "r²SCAN+rVV10 single point on a slab in our DFT code, with a search for lower electronic states, 2 runs (64 to 78 atoms): 156 to 295 s each on 16 vCPUs (AMD EPYC, Intel Xeon).", "optB88-vdW single point on a slab in our DFT code, with a search for lower electronic states, 2 runs (64 to 78 atoms): 51 to 77 s each on 16 vCPUs (AMD EPYC).", "RPBE single point on a slab in our DFT code, with a search for lower electronic states, 2 runs (64 to 78 atoms): 42 to 73 s each on 16 vCPUs (AMD EPYC, Intel Xeon).", "searches for saddles and their ends with a learned potential, and not DFT (78 atoms): 22 s on one shared H100.", "rev-vdW-DF2 force constants of an adsorbate by finite differences in our DFT code, 3 runs (78 atoms): 331 to 1,659 s each on 16 vCPUs (AMD EPYC, Intel Xeon)."]}